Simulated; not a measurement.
{"formula": "YWN3", "space_group": "P2_1/m", "property": "band gap under pressure", "method": {"name": "r²SCAN, from cells of slightly less and more volume with the shape and atoms relaxed, at 0 K", "program": "dft", "known_error": "In our tests of r²SCAN on nine mostly stiff crystals without moments, the gap's dE/d ln V was on average 1.0 eV from the measured one and its dE/dP 7 meV per GPa, though a soft crystal's error per GPa can be many times that."}, "notes": ["The slopes leave out spin–orbit coupling, which can change them.", "The remaining notes are on the crystal's structure and ground state.", "The gap in r²SCAN is typically 20 to 30% too narrow, by our tests."], "caution": "The crystal's structure or ground state is in some doubt; see the notes after the results.", "values": {"gap_slope_with_pressure_meV_per_GPa": -49.5, "gap_slope_with_log_volume_eV": 4.75, "least_direct_gap_slope_with_log_volume_eV": 4.86, "hydrostatic_bulk_modulus_GPa": 95.9}, "structure": {"cell": {"a": 5.714, "b": 3.633, "c": 7.924, "beta": 108.28}, "sites": [["Y", "2e", 0.2015, 0.25, 0.3998], ["W", "2e", 0.3847, 0.25, 0.8197], ["N", "2e", 0.0728, 0.25, 0.6539], ["N", "2e", 0.5612, 0.25, 0.6637], ["N", "2e", 0.6324, 0.25, 0.0904]], "relaxed_in": "r²SCAN", "starting_structure": "a calculated one from the Materials Project"}, "ground_state": {"method": "r²SCAN", "program": "dft", "energy_above_hull_meV_per_atom": 36, "band_gap_eV": 1.75, "band_gap_with_spin_orbit_eV": 1.75, "magnetic_order": "none"}, "notes_on_the_results": {"notes": ["With 2% less and more volume (steps of 0.02 in ln V), and the shape and atoms relaxed, the pressure changes by +1.87 and −1.97 GPa, which is a bulk modulus of 95.9 GPa. Each 1% of volume changes a by 0.27%, b by 0.42% and c by 0.58%, and the angles too.", "The r²SCAN gap changes by −95 meV when squeezed and by +95 meV when stretched, so dE/d ln V is 4.75 eV and dE/dP is −49.5 meV per GPa.", "The least direct gap changes by −95 meV when squeezed and by +99 meV when stretched, so its dE/d ln V is 4.86 eV and its dE/dP is −50.7 meV per GPa.", "The remaining notes are on the crystal's structure and ground state.", "The crystal lies 36 meV per atom above another structure of this formula, one from our own calculations in space group Pnma."]}, "run_times": {"this_property": ["r²SCAN relaxation in a fixed cell, 9 runs (10 atoms, 240 k-points): from 9 s (1 step) to 27 s (6 steps) on 16 vCPUs, summing to 2.2 min.", "r²SCAN single point with band energies, 3 runs (10 atoms, bands at 57 k-points): from 11 s (72 k-points) to 12 s (60 k-points) on 4 vCPUs (AMD EPYC), summing to 34 s.", "Together these used 38 vCPU-minutes."]}}